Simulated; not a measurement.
{"formula": "Na3MoO4Cl", "space_group": "P4/nmm", "property": "relaxed structure and ground state", "method": {"name": "vdW-DF-cx", "program": "VASP 6.6.1", "in_general": "The crystal is relaxed with density functional theory in VASP, a plane-wave PAW code, using vdW-DF-cx, a nonlocal van der Waals functional, with spin. DFT starts from a learned potential's guess (PET-MAD or PET-OMat) where that lies near the starting structure, and from the starting structure too where the guess goes far. A few collinear magnetic orders are tried wherever a moment survives, and the relaxation keeps the starting symmetry unless such an order lowers it. All this is at 0 K, for perfectly ordered crystals, without zero-point energy, spin–orbit coupling or a Hubbard U. VASP gives the energies, forces and stresses, and our own optimiser moves the atoms and the cell, with the stress corrected for the finite cutoff."}, "structure": {"origin_choice": 2, "cell": {"a": 7.539, "c": 5.358}, "sites": [["Na", "2c", 0.25, 0.25, 0.362], ["Na", "4d", 0, 0, 0], ["Mo", "2b", 0.75, 0.25, 0.5], ["O", "8i", 0.25, 0.5613, 0.3008], ["Cl", "2c", 0.25, 0.25, 0.8461]], "relaxed_in": "vdW-DF-cx", "starting_structure": "a measured one from the Crystallography Open Database", "before_relaxation": {"space_group": "P4/nmm", "origin_choice": 2, "cell": {"a": 7.494, "c": 5.341}, "sites": [["Na", "2c", 0.25, 0.25, 0.3642], ["Na", "4d", 0, 0, 0], ["Mo", "2b", 0.75, 0.25, 0.5], ["O", "8i", 0.25, 0.5616, 0.3025], ["Cl", "2c", 0.25, 0.25, 0.8478]]}}, "values": {"volume_Å3_per_atom": 16.92, "density_g_per_cm3": 2.88, "formation_energy_eV_per_atom": -2.09, "band_gap_eV": 4.36, "least_direct_gap_eV": 4.38, "magnetic_order": "none"}, "measured": ["Measured at an unlisted temperature: a = 7.494 Å and c = 5.341 Å (Han et al., Journal of Solid State Chemistry, 2016; COD 1561543). The relaxed volume is 1.5% larger. In the measured cell, the relaxed fractional coordinates put every atom within 0.02 Å of its measured place."], "notes_on_the_results": {"notes": ["Relaxed Na₃MoO₄Cl: space group P4/nmm, 18 atoms in the primitive cell, 16.92 Å³ per atom, 2.88 g/cm³", "Neighbours: Na1 has 4 O at 2.37 Å and 2 Cl at 2.59 and 2.76 Å [NaO₄Cl₂ octahedron, angles 82 to 98°]. Na2 has 4 O at 2.52 Å and 2 Cl at 2.79 Å [NaO₄Cl₂ octahedron, angles 79 to 101°]. Mo has 4 O at 1.78 Å [MoO₄ tetrahedron]. O has 1 Mo at 1.78 Å and 3 Na (1 at 2.37 and 2 at 2.52 Å). Cl has 6 Na (1 at 2.59, 1 at 2.76 and 4 at 2.79 Å). The shortest Na–Na distance is 3.30 Å and Na–Mo 3.78 Å.", "Formation energy: −2.090 eV per atom, from bcc Na (space group Im-3m), bcc Mo (space group Im-3m), O₂ molecules and Cl₂ molecules.", "Magnetism: no moments survive from a start with parallel spins.", "Band gap (vdW-DF-cx): 4.36 eV, indirect, from A to Γ. The least direct gap is 4.38 eV, at Γ."]}, "run_times": {"this_calculation": ["VASP, vdW-DF-cx single point, 2 runs (18 atoms): 42 s (72 k-points) and 44 s (16 k-points, spin-polarised, light settings) on 32 vCPUs (Intel Xeon).", "The learned potential PET-OMat, finite-difference Hessian to precondition DFT's relaxation (18 atoms): 10 s on 4 vCPUs (AMD EPYC).", "VASP, vdW-DF-cx relaxation (18 atoms, 16 k-points, 3 steps): 96 s on 32 vCPUs (AMD EPYC).", "VASP, vdW-DF-cx single point with band energies (18 atoms, 45 k-points, bands at 62 k-points): 85 s on 32 vCPUs (AMD EPYC).", "Together these used 2.4 vCPU-hours."]}}